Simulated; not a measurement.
{"formula": "KPdCl2F", "space_group": "P4/mmm", "property": "effective masses", "method": {"name": "r²SCAN without spin–orbit coupling or phonons, as the bare bands' conductivity masses, averaged over each edge's carriers at 300 K", "program": "The DFT code and BoltzTraP2 26.3.1", "known_error": "We have no test on magnets, whose masses depend strongly on the functional."}, "notes": ["A carrier's mass is the harmonic mean over directions.", "The distance to the next band is the least at one k-point, among the states within 0.1 eV of the edge.", "The moments are held in their order, which a real crystal may have lost at 300 K. Another order, even of nearly the same energy, can halve or double a heavy mass.", "The remaining notes are on the crystal's structure and ground state.", "r²SCAN can choose the wrong magnetic order, or give one to a crystal that really has none."], "caution": "Some of these results are doubtful; see the notes after them.", "values": {"electron_mass_mₑ": 0.88, "electron_masses_by_direction_mₑ": {"in the ab plane": 0.99, "along c": 0.71}, "electron_density_of_states_mass_mₑ": 2.1, "effective_density_of_conduction_states_at_300_K_per_cm3": 7.9e+19, "distance_to_the_next_conduction_band_of_its_spin_eV": 1.42, "hole_mass_mₑ": 0.46, "hole_masses_by_direction_mₑ": {"in the ab plane": 0.5, "along c": 0.41}, "hole_density_of_states_mass_mₑ": 2.9, "effective_density_of_valence_states_at_300_K_per_cm3": 1.2e+20, "distance_to_the_next_valence_band_of_its_spin_eV": 0.0}, "structure": {"cell": {"a": 4.962, "c": 4.248}, "sites": [["K", "1a", 0, 0, 0], ["Pd", "1d", 0.5, 0.5, 0.5], ["Cl", "2e", 0, 0.5, 0.5], ["F", "1c", 0.5, 0.5, 0]], "relaxed_in": "r²SCAN", "starting_structure": "a calculated one from the Alexandria database"}, "ground_state": {"method": "r²SCAN", "program": "dft", "energy_above_hull_meV_per_atom": 37, "magnetic_order": "antiferromagnetic"}, "notes_on_the_results": {"notes": ["The gap of these bands, 0.76 eV, is well under HSE06's, 1.95, so their edges may be other states than the real ones, or have other shapes.", "The magnetic cell is twice as large as the crystal's primitive cell. That folds the bands, so the next band can be the same one, brought from another wavevector.", "The remaining notes are on the crystal's structure and ground state.", "Without a U, the gap in r²SCAN of a compound with moments on an open d shell can be several times too narrow."]}, "run_times": {"this_property": ["r²SCAN single point with band energies, 6 runs (10 atoms, 192 k-points, spin-polarised): from 8 s (bands at 40 k-points) to 28 s (bands at 237 k-points) on 16 vCPUs, summing to 2.0 min.", "r²SCAN single point with band energies (10 atoms, 192 k-points, bands at 1 k-point, spin-polarised): 17 s on 4 vCPUs (Intel Xeon).", "BoltzTraP2, band interpolation and Boltzmann transport (10 atoms, 6 bands, 764 irreducible k-points): 20 s on 4 vCPUs (AMD EPYC).", "Together these used 34 vCPU-minutes."]}}